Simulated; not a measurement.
{"formula": "Cr2AlC", "space_group": "P6_3/mmc", "property": "sound speeds, the Debye temperature, and rough estimates of the thermal conductivity", "method": {"name": "Christoffel's equation for sound, starting from the crystal as relaxed in rev-vdW-DF2", "program": "VASP 6.6.1", "run_in": "rev-vdW-DF2", "by_quantity": ["Debye temperature, longitudinal speed of sound, transverse speed of sound: rev-vdW-DF2, from the elastic constants"], "in_general": "The elastic constants, from strained cells in the ground state's own method, give the speeds and the Debye temperature. Cahill's model gives the conductivity of a glass, and Slack's formula a rough one for the crystal, with no scattering calculated and the anharmonicity guessed from Poisson's ratio. In our test on 51 measured crystals, with r²SCAN's elastic constants, Slack's was typically off by a factor of 2.6, either way. The ground state's own program gives the stresses. Our own scripts fit the elastic constants to them, and apply the published formulas."}, "structure": {"cell": {"a": 2.834, "c": 12.647}, "sites": [["Cr", "4f", "1/3", "2/3", 0.5849], ["Al", "2c", "1/3", "2/3", 0.25], ["C", "2a", 0, 0, 0]], "relaxed_in": "rev-vdW-DF2", "starting_structure": "a calculated one from the Materials Project"}, "values": {"longitudinal_sound_speed_of_a_polycrystal_in_km/s": 8.17, "shear_sound_speed_of_a_polycrystal_in_km/s": 4.99, "Debye_mean_of_the_sound_speeds_in_km/s": 5.51, "highest_sound_speed_in_any_direction_in_km/s": 8.23, "lowest_sound_speed_in_any_direction_in_km/s": 4.81, "acoustic_impedance_of_a_polycrystal_in_MRayl": 44.1, "Debye_temperature_from_the_elastic_constants_in_K": 738, "least_lattice_thermal_conductivity_at_300_K_by_Cahill's_model_in_W/(m_K)": 1.5, "lattice_thermal_conductivity_at_300_K_by_Slack's_formula_in_W/(m_K)": null}, "notes_on_the_results": {"notes": ["Sound, from the elastic constants by VASP's rev-vdW-DF2: in a polycrystal 8.17 km/s lengthwise and 4.99 in shear, from a bulk modulus of 181 GPa, a shear modulus of 135 GPa and a density of 5.40 g/cm³. Its acoustic impedance is 44.1 MRayl.", "The three waves' speeds in km/s are 8.11, 5.12 and 5.02 along a; 8.12, 5.02 and 5.02 along c. Over all directions they range from 4.81 to 8.23.", "Debye temperature: 738 K, from a mean speed of 5.51 km/s, which is over the single crystal's directions and weights the slowest waves most.", "Cahill's model gives 1.50 W/(m K) at 300 K for the conductivity that its lattice would have as a glass, which is roughly the least that it could have.", "In rev-vdW-DF2 it is a metal, whose electrons carry and scatter heat, so Slack's estimate is left out."]}, "run_times": {"this_calculation": ["The learned potential PET-OMat, finite-difference Hessian to precondition DFT's relaxation, 7 runs (16 atoms): 10 to 11 s each on 4 vCPUs (Intel Xeon), summing to 71 s.", "VASP, rev-vdW-DF2 relaxation in a fixed cell for the elastic constants, 7 runs (16 atoms, 1,200 k-points, spin-polarised): from 22 min (2 steps) to 93 min (3 steps) on 32 vCPUs, summing to 8.3 h.", "Together these used 266 vCPU-hours."]}}